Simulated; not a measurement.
{"formula": "MgPtAl2", "space_group": "Cmcm", "property": "Bader charges", "method": {"name": "r²SCAN, with Bader's analysis of the density", "program": "our DFT code", "known_error": "In our tests on over 100 crystals, our DFT code's and VASP's mean charges of an element differed by 0.01 e in the median, and by about 0.3 e at most, in perchlorates, where our DFT code's match a calculation with all the electrons."}, "notes": ["A Bader charge is not an oxidation state: in a salt it's usually smaller, and in an alloy it also counts how the atoms share the space.", "Our own script averages the atoms' charges, and gives any maximum of the density on a bond between two like atoms of a non-metal or metalloid to those atoms.", "Electrons between the atoms, as in an electride, count as an atom's unless the density has a maximum there.", "The values leave out spin–orbit coupling."], "values": {"mean_charges_e": {"Mg": 1.61, "Pt": -4.19, "Al": 1.29}, "mean_basin_volumes_Å3": {"Mg": 6.3, "Pt": 39.0, "Al": 11.7}}, "structure": {"cell": {"a": 4.035, "b": 9.259, "c": 7.356}, "sites": [["Mg", "4c", 0, 0.0665, 0.25], ["Pt", "4c", 0, 0.7813, 0.25], ["Al", "8f", 0, 0.3527, 0.0533]], "relaxed_in": "r²SCAN", "starting_structure": "a calculated one from the Alexandria database"}, "ground_state": {"method": "r²SCAN", "program": "our DFT code", "energy_above_hull_meV_per_atom": 0, "magnetic_order": "none"}, "run_times": {"this_property": ["Our DFT code, r²SCAN single point with Bader charges (8 atoms, 800 k-points): 27 s on 4 vCPUs (AMD EPYC)."]}}